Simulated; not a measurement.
{"formula": "HgMn4Cl8", "space_group": "C2/m", "property": "band gap", "method": {"name": "HSE06, without phonons or spin–orbit coupling, but for the values that name the coupling", "program": "dft", "known_error": "We have no test on such magnets, and in our tests on 44 magnetic insulators of 3d metals HSE06 missed the measured gap by 0.7 eV on average."}, "notes": ["The least direct gap is taken within one spin.", "Excitations within a partly filled d shell can absorb light far below this gap.", "That is with the moments along c, and is only an estimate, since a magnet's band edges may be other states in the two methods.", "Coordinates of k are in the reciprocal axes of the conventional cell.", "The remaining notes are on the crystal's structure and ground state.", "r²SCAN+U can choose the wrong magnetic order, or give one to a crystal that really has none."], "values": {"band_gap_eV": 2.83, "gap_type": "indirect", "valence_top_at": "zone-boundary point k = (0.5, 0.5, −0.5)", "conduction_bottom_at": "zone-boundary point k = (1, 0, 0)", "least_direct_gap_eV": 3.06, "least_direct_gap_at": "zone-boundary point k = (0.5, 0.5, −0.5)", "band_gap_with_spin_orbit_eV": 2.84, "sizes_of_the_largest_moments_within_atomic_spheres_μB": {"Mn": 4.5}}, "structure": {"cell": {"a": 18.101, "b": 3.729, "c": 12.492, "beta": 131.19}, "sites": [["Hg", "2a", 0, 0, 0], ["Mn", "4i", 0.1473, 0, 0.4702], ["Mn", "4i", 0.3364, 0, 0.1744], ["Cl", "4i", 0.0398, 0, 0.7338], ["Cl", "4i", 0.2896, 0, 0.929], ["Cl", "4i", 0.3363, 0, 0.6518], ["Cl", "4i", 0.3631, 0, 0.4029]], "relaxed_in": "r²SCAN+U (U = 1.7 eV on Mn)", "starting_structure": "a calculated one from the Alexandria database"}, "ground_state": {"method": "r²SCAN+U", "program": "dft", "energy_above_hull_meV_per_atom": 27, "band_gap_eV": 2.51, "band_gap_with_spin_orbit_eV": 2.52, "magnetic_order": "ferrimagnetic"}, "notes_on_the_results": {"notes": ["Both edges belong to the spin of the negative moments.", "The gap with spin–orbit coupling is HSE06's, plus the 0.01 eV that the coupling adds to the gap in r²SCAN+U on this structure.", "The remaining notes are on the crystal's structure and ground state.", "Its opposed Mn moments are equal, as in an antiferromagnet, and it counts as ferrimagnetic only because no symmetry relates their sites."]}, "run_times": {"this_property": ["HSE06 single point, 2 runs (13 atoms, 24 k-points, spin-polarised): 39 to 43 s each on 16 vCPUs (Intel Xeon).", "PBEsol+U single point (13 atoms, 16 k-points, spin-polarised): 11 s on 4 vCPUs (Intel Xeon).", "Together these used 23 vCPU-minutes."]}}